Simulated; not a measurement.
{"formula": "CaAl4O7", "space_group": "C2/c", "property": "point defect", "of": {"defect": "interstitial Ca"}, "method": {"name": "HSE06 supercell at one k-point, with the atoms held where r²SCAN left them after a search in PBEsol, and corrected for its size", "program": "VASP 6.6.1, with our DFT code for the band gap and the permittivities, and pydefect 0.10.1 for the correction", "known_error": "This sort of defect wasn't checked systematically, but donors' levels deeper than 0.1 eV were 0.3 eV from measured ones on average, and anion vacancies' 0.5 eV."}, "notes": ["Charges from +2 to 0 were calculated, in a supercell of 96 atoms whose images lie 10.4 Å apart. There, at one mean-value k-point, away from Γ, VASP relaxed six defect structures with PBEsol, and then, with r²SCAN, the best at each charge that the defect held. A relaxation stops, often at its first step in the second functional, once it is predicted to gain under 4 meV more in the first or 8 meV in the second, and that gain is counted. One that runs out of steps may have up to 50 meV left. The size correction (after Kumagai and Oba) uses a static permittivity of 6.2 to 13.5 by axis.", "Only its likeliest places were calculated, so a lower one may have been missed. Only the nearest neighbours are listed, so longer bonds may be left out.", "The remaining notes are on the crystal's structure and ground state.", "The gap in r²SCAN is typically 20 to 30% too narrow, by our tests."], "caution": "Some of these results are doubtful; see the notes after them.", "structure": {"cell": {"a": 12.855, "b": 8.876, "c": 5.449, "beta": 106.51}, "sites": [["Ca", "4e", 0, 0.1937, 0.25], ["Al", "8f", 0.1204, 0.4405, 0.7442], ["Al", "8f", 0.1632, 0.0861, 0.8038], ["O", "4e", 0, 0.4681, 0.25], ["O", "8f", 0.1152, 0.0532, 0.0689], ["O", "8f", 0.1185, 0.2549, 0.6489], ["O", "8f", 0.1929, 0.4436, 0.0808]], "relaxed_in": "r²SCAN", "starting_structure": "a measured one from the Crystallography Open Database"}, "values": {"host_band_gap_eV": 5.83, "stable_charges": null, "transition_levels": [{"charges": "+2/+1", "above_valence_band_eV": null, "below_conduction_band_eV": null}, {"charges": "+1/0", "above_valence_band_eV": null, "below_conduction_band_eV": null}]}, "ground_state": {"method": "r²SCAN", "program": "our DFT code", "energy_above_hull_meV_per_atom": 3, "magnetic_order": "none"}, "notes_on_the_results": {"notes": ["VASP then ran HSE06 on two of the defect's structures and on the perfect cell, with the atoms held. Those are the states that were stable in r²SCAN or might become so, and the hybrid hasn't tested any other charge. The valence-band top is the perfect cell's highest level, moved by r²SCAN's step from its k-point to the true top, and the gap of 5.8 eV is HSE06's by our DFT code.", "As the Fermi level rises through the gap, the defect's charge seems to go from +2 to +1, then 0. (+2/+1) isn't settled: at a charge of +1, the study in r²SCAN, with self-interaction taken out, traps its electron, and the hybrid binds it less than that study does, and by under 0.6 eV if at all, on a structure from that study. (+1/0) isn't settled: at a charge of +1, the study in r²SCAN, with self-interaction taken out, traps its electron, and the hybrid binds it less than that study does, and by under 0.6 eV if at all, on a structure from that study. It isn't known whether the defect can turn negative.", "Counting from the valence-band top, the study from r²SCAN's energies, in the same gap, has (+2/+1) at 5.20 eV; (+1/0) not settled. That study's energy at a charge of +1 isn't plain r²SCAN's, whose self-interaction tends to spread a carrier. The trapped electron's energy is taken from its orbital, as calculated in the same structure without that carrier. Not all of that study's levels are settled.", "At a charge of +2, it has 6 O at 2.25 to 2.56 Å.", "With self-interaction taken out, the study in r²SCAN traps an electron 0.63 eV from the conduction-band bottom, at a charge of +1. Methods can differ by half an eV or more on such a carrier, even on one structure.", "These further numbers aren't settled. A state at a charge of +1 isn't counted, since a carrier is bound less than in r²SCAN with its self-interaction taken out. If it is counted, then by HSE06's own states, at +2 and +1, (+2/+1) lies 0.06 eV below the conduction-band bottom. The energy of so spread an electron depends on the cell. At its one k-point, the perfect crystal's lowest empty level lies 0.53 eV above the conduction-band bottom, and the electron gains up to 0.11 eV by exchange with itself.", "HSE06 often makes so wide a gap too narrow, by a few tenths of an eV or, in the widest, by over 2 eV, so levels may lie further from one edge or both than is given, and one just inside the true gap may be missed."]}, "run_times": {"this_property": ["Our DFT code, r²SCAN single point (24 atoms, 36 k-points): 13 s on 4 vCPUs (AMD EPYC).", "Our DFT code, HSE06 single point (24 atoms, 30 k-points): 58 s on 16 vCPUs (AMD EPYC).", "Our DFT code, r²SCAN single point with band energies (24 atoms, 60 k-points, bands at 4 k-points): 16 s on 4 vCPUs (AMD EPYC).", "Our DFT code, r²SCAN DFPT Γ-point phonons, permittivity and Born charges with their ground state (24 atoms, 36 k-points, further k-points of its own for the field's response): 36 s on 16 vCPUs (AMD EPYC).", "pydefect, finite-size charge corrections, 11 runs: 2 to 10 s each on 4 vCPUs (AMD EPYC), summing to 42 s.", "Its runs, timed or not, include those on the perfect crystal, and the semilocal search for the defect's structures."]}}